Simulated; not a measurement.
{"property": "capture of carriers at a defect's level", "host": "α-quartz SiO₂", "formula": "SiO2", "space_group": "P3_221", "defect": "Al on a site of Si next to Zr on a site of Si", "symbol": "Al_Si–Zr_Si", "level": "(+1/0)", "method": "Every value is calculated by DFT, and not measured, in our plane-wave PAW DFT code. Each is under its method's name: the screened hybrid HSE06; DD-r²SCAN, which is r²SCAN with a share of 1/ε∞ = 0.417 of unscreened exact exchange; the middle-range hybrid HISS; or plain r²SCAN, whose gap is too narrow. The cell has 144 sites, on r²SCAN's lattice, with one mean-value k-point and smooth cutoffs centred on 510 eV (HSE06 and HISS) and 540 eV (DD-r²SCAN and r²SCAN). Each charge's start came from a search of many sites, shapes and spins in r²SCAN and HSE06, on an earlier build. HSE06 relaxed those starts. To find two states that a downhill path joins, one charge's structure is then given the other charge and relaxed. Each method relaxed both states at those spins, and followed each along the line through the minima, with closed shells kept unpolarised. Lower electronic states were searched for at both minima's structures, and not at the other points. The points take a looser SCF tolerance than the default, which moved a test's energy by under 0.2 meV. Where the carrier leaves its orbital on the defect, the difference of the two curves is extended as a straight line. Levels have Kumagai and Oba's correction (Phys. Rev. B 89, 195205), and count from that method's own band edges. The ions beyond the cell are added, as a second vibration that a point charge displaces, to the relaxation energies, Huang–Rhys factors, light, barriers and cross-sections. Cross-sections follow Alkauskas, Yan and Van de Walle (Phys. Rev. B 90, 075202), on each method's anharmonic curves. All take HSE06's electron–phonon coupling with the bands within 26 meV of the edge, uncorrected for the cell's charge, and a point charge's Sommerfeld factor at HSE06's harmonic mean mass. That analysis is by our own code. There is no spin–orbit coupling, dispersion term, vibrational entropy or narrowing of the gap by vibrations.", "lab_check": {"result": "This kind missed most of the marks that were set before it was compared with measurements. Only its levels passed. The figures are HSE06's, mostly for Si, Ge and GaN, and no gate oxide or silicon nitride was checked.", "levels": "Passed in HSE06 and DD-r²SCAN, and missed in the other two. 55 of 57 were found, and missed by 0.13 eV on average (10% of the gap), and by up to 0.67. DD-r²SCAN's missed by 0.13, HISS's by 0.18 and r²SCAN's by 0.28. Differences within a host missed by 0.14 eV, which is 90% of their mean size, though those over 0.2 eV had the right sign in 93% of pairs. The only three in oxides (Ga₂O₃ and ZnO) were all about 0.4 eV too shallow (34 to 71% of their depth). HSE06's gaps of GaN and AlN are 8% too narrow, and the other hybrids' 5 to 16% too wide. Oxides' gaps may be further off.", "relaxation_energies": "Missed. 20 were too large by 0.17 eV on average (53% of the measured mean), as an offset and not a factor, and the other hybrids' were larger still. In GaN about 0.07 eV of that comes from how the measured ones are defined. Changes within a host were good to 28%, and those over 0.1 eV had the right sign in 96% of pairs. Ten phonon energies were 37% too low, largely as they leave out the ions beyond the cell.", "light": "Missed. All 16 energies were too low, by 0.45 eV on average (17%; DD-r²SCAN's missed by 12% and HISS's by 11%) and by up to 1.3 in ZnO, though changes over 0.2 eV within a host all had the right sign. Ten widths in GaN were within 11% on average, but their order was unreliable.", "cross_sections": "Missed badly. 30 of 44 got a value. The 16 that release under three times their relaxation energy were off by a median factor of 10, and by up to 10⁵. The other 14 were off by a median factor of about 6,000, and by up to 10¹⁰ or more, nearly all too low, as were all 7 at attractive centres.", "barriers": "Missed. The cross-sections' own had a value for only 11, which missed by 0.02 eV on average, or as much as their size. Of the 16 classical barriers on the curves, 8 were under 0.1 eV, and the rest were 0.12 to 2.3 eV. So a high barrier or a small cross-section here doesn't show that the real capture is slow."}, "known_error": "A random sample, of 69 levels of 25 defects, was repeated in HSE06 in a cell about twice as large, at one k-point. In gaps over 2 eV the levels moved by 0.3% of the gap on average, the relaxation energies by 1.5% of their mean and the barriers by 5% of theirs. In narrower gaps those were 1.3%, 7% and 27%, the last mostly in a few cases. Cross-sections typically moved under twofold, but at worst by over 10⁵ (in Ge). By the later, fuller set of those repeats, about one in nine distances between the minima, and one in seven Huang–Rhys factors, moved by 10% or more. Searching 26 crossings in all coordinates changed their barriers by about 20% of their mean, and lowered 5 by over 0.1 eV. In a small cell, VASP's HSE06 repeated 172 sums of the two relaxation energies to 0.3% of their mean in the wider gaps, and to 0.5% in the narrower. In one more it ended in another electronic state, and was 55% higher. A barrier that rests on an extended curve is rough. Searching 61 defects again, with three times the random moves, found a lower state at 7 of their 183 stable charges (4%).", "definitions": "Q is the mass-weighted distance along the straight line from the higher charge's minimum (x = 0) to the lower's (x = 1). A charge's relaxation energy is its energy at the other's structure above its own minimum. Its phonon energy is from the cell's curvature along Q about that minimum, and its Huang–Rhys factor counts the phonons in its relaxation. A barrier on the curves is the least classical energy at which the two states meet, with the carrier at its band's edge. Tunnelling or a crossing off the line can make a real activation energy far lower, and a repulsive centre's field adds to it. Marcus's is (released − λ)²/4λ, for the mean relaxation energy λ, where the two are within twofold. A capture is inverted if it releases more than the final charge's relaxation energy. Light's energies are vertical ones, between the level and that band's edge. They're given where they lie in the gap and both charges keep the carrier on the defect, and don't show that it glows. A width is at half height, for a Gaussian. It takes one vibration along the line for all those in the cell, and so is narrower than they would give wherever soft and stiff ones both take part. A cross-section is for direct capture by many phonons alone, into one final structure, and is the coefficient over √(3kT/m), with the density-of-states mass. It leaves out capture through excited or hydrogen-like states, other vibrations, Auger capture and light, so a real one can be far larger. The carrier is taken to be in its band, though many oxides trap holes by themselves. A host's atom between the sites, with an empty site beside it, has sometimes just swung aside by about 1 Å, with its bonds whole. A small v is a vacancy.", "notes_with_values_in_HSE06_unless_they_name_another_method": ["Some of these results are doubtful; see the notes after them."], "band_gap_eV": {"HSE06": 7.82, "DD-r²SCAN": 10.58, "HISS": 8.97, "r²SCAN": 6.61}, "level_above_valence_band_eV": {"HSE06": 0.28, "DD-r²SCAN": 2.1, "HISS": 0.96, "r²SCAN": -0.58}, "distance_between_the_minima_u½Å": {"HSE06": 14.62, "DD-r²SCAN": 14.05, "HISS": 14.32, "r²SCAN": 14.59}, "longest_move_of_an_atom_Å": {"HSE06": 1.35, "DD-r²SCAN": 1.27, "HISS": 1.28, "r²SCAN": 1.35}, "part_of_each_relaxation_energy_from_ions_beyond_the_cell_eV": 0.33, "states": [{"charge": 1, "net_spin_μB": 2, "structure_in_HSE06": "One Al lies on a 4-fold site of Si, with 4 O at 1.68 to 1.86 Å. One Zr lies between the sites, with 6 O at 1.88 to 2.85 Å. A 4-fold site of Si is empty, 3.26 Å from the Al and 1.54 Å from the Zr. Those two atoms are 4.64 Å apart.", "relaxation_is_a_rough_one_from_an_extended_curve_in": "HSE06, HISS and r²SCAN", "relaxation_energy_eV": {"HSE06": 1.68, "DD-r²SCAN": 1.76, "HISS": 2.86, "r²SCAN": 1.32}, "phonon_energy_meV": {"HSE06": 31, "DD-r²SCAN": 32, "HISS": 32, "r²SCAN": 30}, "Huang_Rhys_factor": {"HSE06": 47.0, "DD-r²SCAN": 47.0, "HISS": 82.0, "r²SCAN": 36.0}}, {"charge": 0, "net_spin_μB": 1, "structure_in_HSE06": "One Al lies 0.30 Å from a 4-fold site of Si, with 4 O at 1.68 to 1.77 Å. One Zr lies on a 4-fold site of Si, with 4 O at 1.91 to 2.03 Å. Those two atoms are 3.41 Å apart.", "relaxation_energy_eV": {"HSE06": 2.83, "DD-r²SCAN": 2.69, "HISS": 2.64, "r²SCAN": 2.76}, "phonon_energy_meV": {"HSE06": 33, "DD-r²SCAN": 34, "HISS": 33, "r²SCAN": 32}, "Huang_Rhys_factor": {"HSE06": 78.0, "DD-r²SCAN": 73.0, "HISS": 73.0, "r²SCAN": 78.0}}], "electron_capture": {"reaction": "Al_Si–Zr_Si(+1) + e⁻ → Al_Si–Zr_Si(0)", "centre": "attractive", "energy_released_eV": {"HSE06": 7.54, "DD-r²SCAN": 8.48, "HISS": 8.01, "r²SCAN": 7.18}, "barrier_rests_on_an_extended_curve_in": "DD-r²SCAN and HISS", "barrier_on_the_curves_eV": {"HSE06": "over 2.5", "DD-r²SCAN": "over 2.5", "HISS": "over 2.5", "r²SCAN": "over 2.5"}, "Marcus's_barrier_eV": {"HSE06": "over 2.5", "DD-r²SCAN": "over 2.5", "HISS": "over 2.5"}, "emitted_light_eV": {"HSE06": 4.71, "DD-r²SCAN": 5.78, "HISS": 5.37, "r²SCAN": 4.42}, "its_width_at_0_K_eV": {"HSE06": 0.5, "r²SCAN": 0.5}, "absorbed_light_that_frees_the_carrier_eV": {"DD-r²SCAN": 10.24}, "doubts_on_the_cross_section": "The coupling along the line is very weak, as it is where symmetry forbids it, so other vibrations, or a band just past the edge, may carry the capture. An attractive centre often captures much faster through its hydrogen-like states.", "direct_multiphonon_cross_section_at_300_K_cm²": {"HSE06": "under 1e-24", "r²SCAN": "under 1e-24"}, "in_HSE06": {"coupling_eV_per_u½Å": 0.0015, "coupling_taken_at": "Al_Si–Zr_Si(+1)", "Sommerfeld_factor_at_300_K": 25.0}}, "hole_capture": {"reaction": "Al_Si–Zr_Si(0) + h⁺ → Al_Si–Zr_Si(+1)", "centre": "neutral", "energy_released_eV": {"HSE06": 0.28, "DD-r²SCAN": 2.1, "HISS": 0.96, "r²SCAN": -0.58}, "barrier_rests_on_an_extended_curve_in": "HSE06, DD-r²SCAN, HISS and r²SCAN", "barrier_on_the_curves_eV": {"DD-r²SCAN": "0.3 to 0.5, by where the extension begins"}, "Marcus's_barrier_eV": {"HSE06": 0.43, "DD-r²SCAN": 0.0, "HISS": 0.29}, "emitted_light_eV": {"DD-r²SCAN": 0.34}, "absorbed_light_that_frees_the_carrier_eV": {"HSE06": 3.11, "DD-r²SCAN": 4.8, "HISS": 3.61, "r²SCAN": 2.18}, "direct_multiphonon_cross_section_at_300_K_cm²": {"HSE06": "under 1e-24", "r²SCAN": "under 1e-24"}, "in_HSE06": {"coupling_eV_per_u½Å": 0.005, "coupling_taken_at": "Al_Si–Zr_Si(+1)", "Sommerfeld_factor_at_300_K": 1.0}}, "agreement_between_methods": {"the_level_lies": {"in the gap's lower half": "HSE06, DD-r²SCAN and HISS", "outside the gap": "r²SCAN"}, "the_lower_barrier_on_the_curves_is": {"the hole's": "HSE06, HISS and r²SCAN"}, "the_electron's_capture_is": {"inverted": "HSE06, DD-r²SCAN, HISS and r²SCAN"}, "the_hole's_capture_is": {"not inverted": "HSE06, HISS and r²SCAN", "inverted": "DD-r²SCAN"}, "range_of_λ_among_the_hybrids_as_percent_of_its_mean": 22}, "atoms_in_HSE06": {"orbital_that_takes_the_carrier": "By Löwdin's projections at x = 0.5 and one k-point, which can make like atoms differ, it has 73% on O6 (mostly p) and 9% on O3 (mostly p), and 1% on the half of the atoms that is furthest from the defect.", "bonds_and_near_distances_that_change_most_Å_from_+1_to_0": ["O9–Zr1 2.417 → 3.952", "O6–Zr1 3.335 → 2.025", "O10–Zr1 2.853 → 4.150", "O8–Zr1 2.272 → 3.474", "O3–O6 2.22 → 2.39", "O6–Al1 1.862 → 1.773", "Si1–O9 1.689 → 1.612"], "columns": "atom | place at x = 0, in Å from the defect's middle | move to x = 1, in Å | moments at x = 0 and 1, in μB | Bader charges likewise", "nearest_atoms": ["Al1 | 1.50 -1.54 1.50 | 0.05 0.02 0.03 | 0.03 0.01 | 2.58 2.58", "Zr1 | -1.37 0.93 -1.18 | 0.95 -0.34 0.90 | 0.01 0.01 | 2.69 2.69", "O1 | 1.40 -2.53 0.14 | 0.01 0.06 -0.02 | 0.00 0.00 | -1.67 -1.68", "O2 | 3.00 -1.09 2.11 | 0.11 -0.18 -0.03 | 0.01 0.00 | -1.67 -1.68", "O3 | 0.31 -1.84 2.71 | -0.02 0.02 -0.05 | 0.34 0.27 | -1.41 -1.46", "O4 | 0.40 1.37 -1.80 | 0.41 -0.11 0.21 | 0.00 0.02 | -1.47 -1.47", "O5 | -1.03 -0.93 -0.80 | -0.44 0.14 -0.26 | 0.02 0.01 | -1.46 -1.48", "O6 | 0.43 -0.02 1.46 | 0.34 0.07 -0.20 | 1.52 0.64 | -0.34 -0.99", "O7 | -1.33 1.90 0.44 | -0.15 0.10 -0.01 | 0.01 0.00 | -1.45 -1.48", "O8 | -2.07 2.46 -2.70 | -0.04 -0.07 -0.01 | 0.00 0.00 | -1.65 -1.68", "O9 | -3.76 1.28 -1.36 | -0.36 -0.02 -0.15 | 0.00 0.00 | -1.66 -1.68", "O10 | -2.14 -1.05 -3.08 | -0.03 -0.29 -0.43 | 0.00 0.00 | -1.68 -1.68", "Si1 | -4.92 0.63 -0.32 | -0.14 -0.01 -0.05 | 0.00 0.00 | 3.34 3.35"]}, "curves_in_HSE06": {"columns": "x | Q in u½Å | the cell's energy in eV above its own minimum, of Al_Si–Zr_Si(+1) | of Al_Si–Zr_Si(0). Brackets mark a point that the curve leaves out, as one charge's electrons are changing their state there or before it, and a dash one that wasn't obtained.", "points": ["-0.30 | -4.45 | 2.613 | 6.005", "-0.23 | -3.30 | 1.408 | 4.580", "-0.15 | -2.20 | 0.608 | 3.562", "-0.08 | -1.13 | 0.159 | 2.898", "0.00 | 0.00 | 0.000 | 2.498", "0.10 | 1.46 | 0.241 | 2.398", "0.20 | 2.92 | 0.881 | 2.654", "0.30 | 4.39 | 1.724 | 3.073", "0.40 | 5.85 | 2.492 | 3.397", "0.50 | 7.31 | 2.903 | 3.374", "0.60 | 8.77 | 2.804 | 2.882", "0.70 | 10.23 | (2.217) | 2.018", "0.80 | 11.69 | (1.383) | 1.050", "0.90 | 13.16 | (0.739) | 0.293", "1.00 | 14.62 | (0.520) | 0.000", "1.07 | 15.65 | (0.693) | 0.165", "1.13 | 16.58 | (1.085) | 0.608", "1.20 | 17.57 | – | 1.376", "1.28 | 18.78 | – | 2.554"]}, "host_crystal": {"primitive_cell_Å": ["4.9192 0.0000 0.0000", "-2.4596 4.2602 0.0000", "0.0000 0.0000 5.4160"], "supercell_matrix": [[-2, 1, 0], [-2, -3, 0], [2, 1, 2]], "nearest_image_Å": 13, "means_over_directions_in_r²SCAN": {"optical_permittivity": 2.4, "static_permittivity": 4.5, "mean_longitudinal_optical_phonon_meV": 124}, "masses_of_one_band_and_valley_in_HSE06": {"electron": {"density_of_states": 0.49, "harmonic_mean": 0.49}, "hole": {"density_of_states": 4.2, "harmonic_mean": 3.0}}}, "notes_on_the_results": {"notes_with_values_in_HSE06_unless_they_name_another_method": ["In Al_Si–Zr_Si(+1), Zr has left its site.", "The search for starts, in HSE06 or r²SCAN, met a state well under its own lowest Al_Si–Zr_Si(+1), at this charge or another, in which the host had rearranged further or another defect had formed. That state wasn't taken as a start.", "This Al_Si–Zr_Si(0) lies 0.10 eV above the lowest that was found at that charge, and so is metastable. The level between the two charges' lowest states is at 0.19 eV from the valence band's edge.", "In HSE06, DD-r²SCAN and HISS the carrier changes its orbital on the defect between the minima. The curves keep to one orbital, so barriers beyond that change are less sure.", "In HSE06, DD-r²SCAN, HISS and r²SCAN a curve has a hump between the minima, so the straight line is a poor path, and its barriers, phonon energies and cross-sections may be far off.", "In DD-r²SCAN and HISS an atom ended over 0.25 Å from its start, so the values are for another structure than HSE06's.", "In r²SCAN the level lies outside the gap, so one of the two charges would give up its carrier to a band.", "A level that involves a strongly relaxed state can depend on the cell. "]}, "run_times": ["HSE06 relaxation and search for lower electronic states in our DFT code, 4 runs (144 atoms): 23 to 44 s each on one H100.", "HSE06 in our DFT code: both charges' relaxations, the points of both curves, and the searches for lower electronic states (144 atoms): 254 s on one H100.", "HSE06 relaxation of the perfect supercell, and band edges in the primitive cell, in our DFT code (144 atoms): 15 s on one H200.", "HSE06 electron–phonon couplings with the band edges in our DFT code (144 atoms): 79 s on one H100.", "DD-r²SCAN in our DFT code: both charges' relaxations, the points of both curves, and the searches for lower electronic states (144 atoms): 473 s on one H100.", "DD-r²SCAN relaxation of the perfect supercell, and band edges in the primitive cell, in our DFT code (144 atoms): 14 s on one H200.", "HISS in our DFT code: both charges' relaxations, the points of both curves, and the searches for lower electronic states (144 atoms): 390 s on one H100.", "HISS relaxation of the perfect supercell, and band edges in the primitive cell, in our DFT code (144 atoms): 24 s on one H200.", "r²SCAN in our DFT code: both charges' relaxations, the points of both curves, and the searches for lower electronic states (144 atoms): 1,044 s on 32 vCPUs (AMD EPYC 9755).", "r²SCAN relaxation of the perfect supercell, and band edges in the primitive cell, in our DFT code (144 atoms): 10 s on 32 vCPUs (AMD EPYC)."]}